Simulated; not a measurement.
{"formula": "C12H10Cl2N6O8", "space_group": "P-1", "property": "effective masses", "method": {"name": "r²SCAN+rVV10 without spin–orbit coupling or phonons, as the bare bands' conductivity masses, averaged over each edge's carriers at 300 K", "program": "The DFT code and BoltzTraP2 26.3.1"}, "notes": ["A carrier's mass is the harmonic mean over directions.", "The distance to the next band is the least at one k-point, among the states within 0.1 eV of the edge.", "Values are capped at 50 mₑ. A heavier mass is only rough, and the interpolation's noise can make it far too light.", "Coordinates of k are in the reciprocal axes of the conventional cell."], "caution": "Some of these results are doubtful; see the notes after them.", "structure": {"cell": {"a": 5.406, "b": 8.479, "c": 8.635, "alpha": 86.99, "beta": 87.43, "gamma": 84.06}, "sites": [["C", "2i", 0.0793, 0.3971, 0.164], ["C", "2i", 0.1086, 0.2339, 0.1551], ["C", "2i", 0.1184, 0.5332, 0.7468], ["C", "2i", 0.2347, 0.7914, 0.6713], ["C", "2i", 0.2786, 0.6284, 0.6646], ["C", "2i", 0.3779, 0.9025, 0.5792], ["H", "2i", 0.0202, 0.9763, 0.7737], ["H", "2i", 0.1475, 0.4053, 0.7402], ["H", "2i", 0.2101, 0.4666, 0.1001], ["H", "2i", 0.2525, 0.1708, 0.0847], ["H", "2i", 0.4342, 0.5789, 0.5941], ["O", "2i", 0.0656, 0.8371, 0.1445], ["O", "2i", 0.3492, 0.6823, 0.3058], ["O", "2i", 0.421, 0.6925, 0.0331], ["O", "2i", 0.4654, 0.9185, 0.1763], ["N", "2i", 0.0456, 0.8546, 0.7628], ["N", "2i", 0.263, 0.0478, 0.5476], ["N", "2i", 0.3889, 0.1488, 0.4662], ["Cl", "2i", 0.3282, 0.7819, 0.1652]], "relaxed_in": "r²SCAN+rVV10", "starting_structure": "a measured one from the Crystallography Open Database"}, "values": {"electron_mass_mₑ": 4.2, "electron_masses_by_direction_mₑ": {"along a": 1.4, "at 9° from [01−1]": "over 50", "at 9° from [011]": "over 50"}, "electron_density_of_states_mass_mₑ": 7.5, "effective_density_of_conduction_states_at_300_K_per_cm3": 5.1e+20, "conduction_bottom_at": "zone-boundary point k = (0.5, 0, 0.5)", "distance_to_the_next_conduction_band_eV": 0.18, "hole_mass_mₑ": 6.6, "hole_masses_by_direction_mₑ": {"along a": 2.2, "at 13° from [01−1]": "over 50", "at 13° from [011]": "over 50"}, "hole_density_of_states_mass_mₑ": 8.5, "effective_density_of_valence_states_at_300_K_per_cm3": 6.2e+20, "valence_top_at": "zone-boundary point k = (0.5, 0, 0)", "distance_to_the_next_valence_band_eV": 0.81}, "ground_state": {"method": "r²SCAN+rVV10", "program": "dft", "energy_above_hull_meV_per_atom": 697, "magnetic_order": "none"}, "notes_on_the_results": {"notes": ["Electrons, whose edge lies at the zone-boundary point k = (0.5, 0, 0.5): 1.43 mₑ along a, 110 at 9° from [01−1] and 590 at 9° from [011], with a harmonic mean of 4.22. Their density-of-states mass, with all bands and valleys, is 7.47 mₑ. At the edge's own wavevector, the next band lies 0.34 eV higher. Among the states within 0.1 eV of the edge, that vertical distance falls to about 0.18 eV.", "Holes, whose edge lies at the zone-boundary point k = (0.5, 0, 0): 2.24 mₑ along a, 150 at 13° from [01−1] and 480 at 13° from [011], with a harmonic mean of 6.60. Their density-of-states mass, with all bands and valleys, is 8.48 mₑ. At the edge's own wavevector, the next band lies 0.97 eV lower. Among the states within 0.1 eV of the edge, that vertical distance falls to about 0.81 eV.", "The gap of these bands, 1.67 eV, is well under HSE06's with spin–orbit coupling, 2.99, so their edges may be other states than the real ones, or have other shapes.", "The remaining notes are on the crystal's structure and ground state.", "Its volume ends 6% smaller than in the measured structure from which it began. The calculation leaves out thermal and zero-point expansion.", "In our tests on crystals of molecules, so narrow a gap in r²SCAN+rVV10 was typically 25 to 40% narrower than HSE06's, which may itself be too narrow."], "on_the_method": {"known_error": "We have no test on crystals of molecules or on bands as narrow as its electrons' and holes', whose masses depend strongly on the functional, and whose real carriers often hop as small polarons."}}, "run_times": {"this_property": ["r²SCAN+rVV10 single point with band energies, 4 runs (38 atoms, 24 k-points): from 11 s (bands at 74 k-points) to 41 s (bands at 320 k-points) on 16 vCPUs, summing to 94 s.", "BoltzTraP2, band interpolation and Boltzmann transport (38 atoms, 3 bands, 300 irreducible k-points): 3 s on 4 vCPUs (AMD EPYC).", "Together these used 25 vCPU-minutes."]}}